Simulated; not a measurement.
{"formula": "Mg5Au4Bi", "space_group": "P4/mmm", "property": "Mössbauer parameters", "of": {"nucleus": "197Au"}, "method": {"name": "r²SCAN", "program": "dft", "known_error": "Those of linear gold(I) were 11 to 38% too small, and those of square-planar gold(III) up to 1.9 mm/s off, most of all where the measured one is near zero."}, "notes": ["Spin–orbit coupling is left out, which can move the gradients at and beside Au and Bi. In our tests it moved some heavy elements' by next to nothing, and Bi's in Bi₂Se₃ by over half.", "The line was fitted to shifts from −1.47 to +2.45 mm/s, so one outside that range may be further off."], "caution": "Some of these results are doubtful; see the notes after them.", "structure": {"cell": {"a": 3.32, "c": 17.554}, "sites": [["Mg", "1a", 0, 0, 0], ["Mg", "2g", 0, 0, 0.1818], ["Mg", "2g", 0, 0, 0.3618], ["Au", "2h", 0.5, 0.5, 0.0912], ["Au", "2h", 0.5, 0.5, 0.2737], ["Bi", "1d", 0.5, 0.5, 0.5]], "relaxed_in": "r²SCAN", "starting_structure": "a calculated one from the Alexandria database"}, "values": {"sites": {"Au1": {"isomer_shift_mm_per_s": null, "quadrupole_splitting_mm_per_s": -0.36}, "Au2": {"isomer_shift_mm_per_s": null, "quadrupole_splitting_mm_per_s": 0.25}}}, "ground_state": {"method": "r²SCAN", "program": "dft", "energy_above_hull_meV_per_atom": 39, "magnetic_order": "none"}, "notes_on_the_results": {"notes": ["The parameters are for atoms at rest. Velocities are for the γ ray of 77.3 keV. The splitting has the sign of eQVzz, for the ground level's tabulated quadrupole moment Q of +547 mb (Stone, IAEA, INDC(NDS)-0833, 2021). A site's number counts its element's sites in the structure's order.", "At Au1 the isomer shift comes out as +4.40 mm/s.", "At Au1, a coarser mesh of k-points changes the quadrupole splitting by 0.13 mm/s.", "So its gradient, in 10²¹ V/m², isn't given as a value: Vzz = −3.36 along c and η = 0.", "At Au2 the isomer shift comes out as +4.75 mm/s.", "At Au2, a coarser mesh of k-points changes the quadrupole splitting by 0.09 mm/s.", "So its gradient, in 10²¹ V/m², isn't given as a value: Vzz = +2.38 along c and η = 0.", "By Löwdin's projections in the DFT code, Au1's d orbitals hold 9.83 electrons, and dxy + dx²−y² − (dxz + dyz)/2 − dz² is 0.00, with z along the axis of Vzz; Au2's d orbitals hold 9.83 electrons, and dxy + dx²−y² − (dxz + dyz)/2 − dz² is 0.00, with z along the axis of Vzz. These counts move charge from anions to cations, so they compare only between sites with like neighbours, and to about 0.03 electron. A positive imbalance makes Vzz more positive, but uneven p orbitals, which aren't counted, often outweigh it.", "The isomer shift is against a source in Pt, from the density at the nucleus by a straight line that is fitted to the measured shifts of 12 sites. It misses those by nearly a fifth of their range, so the shift isn't given as a value."]}, "run_times": {"this_property": ["r²SCAN single point with electric field gradients (10 atoms, 2,028 k-points): 87 s on 4 vCPUs (Intel Xeon).", "r²SCAN single point with electric field gradients on a coarser k-mesh as a check (10 atoms, 968 k-points): 88 s on 4 vCPUs (Intel Xeon).", "r²SCAN single point (10 atoms, 484 k-points): 24 s on 4 vCPUs (AMD EPYC).", "Together these used 13 vCPU-minutes."]}}